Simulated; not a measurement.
{"step": "SiH2I2* → SiH2I* + I*", "covered_by": "CH2CHCH2*, 6 in the cell, or 3.8 a nm²", "face": "PtSi(011)", "about": "Part of a network of reactions for the thermal atomic layer deposition of PtSi on itself. The slab was cut from the crystal at rev-vdW-DF2's lattice (a = 5.657, b = 3.626, c = 5.967 Å), and is 8.2 Å thick, with its lowest 50% of atoms held and Si outermost. In rev-vdW-DF2 it had the lowest surface energy of 37 endings of 9 low-index faces that aren't polar, each in its smallest cell, at chemical potentials midway between those of the film's equilibria with its two neighbouring solids. In rev-vdW-DF2's tests of this slab with Cl, CO and an adatom, a finer k-mesh than the energies' moved an energy of adsorption by up to 0.02 eV (1.4%), and more held layers by 0.11 eV (9.7%), where the percentages are of those energies' mean size.", "method": "Plane-wave PAW DFT in our DFT code. rev-vdW-DF2 made the structures and vibrations, from starts that learned potentials proposed, and r²SCAN+rVV10, optB88-vdW and RPBE are single points on those structures. optB88-vdW is close kin to rev-vdW-DF2, so their agreement shows little. RPBE has no dispersion, so it binds large fragments too weakly, to the slab and to each other. A star marks what is adsorbed. Energies are electronic, with no zero-point energy unless they say so. PET-MAD ran with D3 dispersion. The slab is Pt48Si48, with its lowest 48 atoms held, in a cell of 1.58 nm² by 25 Å, with a dipole correction. Its k-mesh is 2×2 shifted for structures and 2×2 shifted for energies, which are extrapolated from a Gaussian smearing of 0.2 eV. Each energy had a search for lower electronic states. rev-vdW-DF2's also tested for a magnet, and the other methods have spin only where it found one. In a bond or a structure the slab's atoms are marked (s) and the layer's (l), and z is from the slab's highest atom under the layer alone. Atoms count as bonded within 1.22 times the sum of their covalent radii plus 0.1 Å, and hollows of different stacking aren't told apart. Wavenumbers are with the slab held still, so by the reduced mass the stretch of a bond to one of its atoms is too low, by up to about half where that atom is much the lighter. The layer is held still too, so the stretch of a heavy atom's bond to one of its light atoms can be several times too low. The layer's copies are spectators, and whatever the equation names is added to them. Every structure has that same count, which stay whole on the slab but are arranged anew, and its energy is taken against the layer alone, as its own search arranged it, which needn't be the lowest way. What is added can squeeze the spectators into the rest of a small cell, which can cost more than on a wide face at this coverage. Only a metal atom that is added, bare or in a complex, may bond to spectators, and not if one of its ligands is their like. Any other bond to one counts as another species, and so as another step. Whether such a layer would form, or last at a process's temperature, isn't tested here. Each reactant and product is at its lowest found, in a cell of its own with the whole layer. But SiH2I2* was sought by landing the free molecule, so a lower form may lie behind a barrier. A path may pass through such a form, and the values still count from the given one.", "the_layer_alone_in_rev-vdW-DF2": {"copies_by_their_bonds": {"C to 1 Si": 4, "C to 1 Pt; C to 1 Si (×2)": 2}}, "search": "The learned potential PET-MAD began 18 scans and 40 guesses with the bonds half made, tried tops in 112 further arrangements of the spectators, and refined the lowest. DFT tried 3 of its lowest paths, and a lower one may exist. Moves between sites, of the spectators too, are taken to be faster than the step.", "known_errors": ["Against 15 barriers of small molecules on Ru, Rh, Ir and NiAl, derived from measurements (three are those of functionals that match molecular beams, one of them RPBE), the mean absolute error was 0.41 eV (46% of the mean size) in rev-vdW-DF2, 0.50 (55%) in r²SCAN+rVV10, 0.35 (39%) in optB88-vdW and 0.16 (18%) in RPBE. On average rev-vdW-DF2 put the 7 from the gas 0.56 eV (77%) too low, the 5 splittings on the surface 0.29 eV (31%) too low and the 3 recombinations 0.28 eV (22%) too high. In rev-vdW-DF2, 29 differences between them of over 0.2 eV (0.87 on average) were 58% off, and 86% had the right sign. So rev-vdW-DF2 missed our pass mark (0.2 eV and 25%, with differences under 50% off and 85% right in sign). RPBE met it. Trends between faces are barely tested. No measured case had a halogen, a precursor or a large ligand, or was on Mo or a silicide.", "That check is of clean faces. Among spectators only two values were checked, water's binding among O on Ru and CO's barrier to burning among O on Rh (with 0.44 of a layer, against the measured 0.5), and the mean absolute error was 0.18 eV (20% of the mean size) in rev-vdW-DF2, 0.33 (37%) in r²SCAN+rVV10, 0.18 (21%) in optB88-vdW and 0.27 (30%) in RPBE. These are too few for a pass.", "A lower arrangement may exist. A fragment that is no step's reactant has seldom had such a start.", "Of 161 random states and tops on covered faces, a search twice as long from another seed found one lower by over 0.1 eV for 29 (18%), by 1.12 eV at most, and only a higher one for 25. It found one for 1 of the 2 that had none.", "In 14 random cases with no spin in the narrower cells, VASP's r²SCAN+rVV10 gave the saddles' heights over their two ends within 0.008 eV of this program's on average (1.0% of their mean size), and 0.04 eV at worst."], "outcome": "The top is a saddle that was converged on DFT's forces, with a negative curvature along its mode. DFT relaxations from its two sides gave the structures before and after it. Those could stop at 0.05 eV/Å, so either may be a shelf and no true minimum.", "top_above_the_reactants_eV": {"covered": {"rev-vdW-DF2": 0.96, "r²SCAN+rVV10": 1.12, "optB88-vdW": 0.84, "RPBE": 1.2, "range": "0.36 eV, 35% of their mean size (0.28 eV without RPBE)"}, "clean": {"rev-vdW-DF2": 0.1, "r²SCAN+rVV10": 0.08, "optB88-vdW": 0.15, "RPBE": 0.14}}, "top_above_the_free_molecule_eV": {"covered": {"rev-vdW-DF2": 0.43, "r²SCAN+rVV10": 0.55, "optB88-vdW": 0.14, "RPBE": 1.72, "range": "1.58 eV, 223% of their mean size (0.41 eV without RPBE)", "signs": "agree"}, "clean": {"rev-vdW-DF2": -0.48, "r²SCAN+rVV10": -0.56, "optB88-vdW": -0.52, "RPBE": 0.42}}, "top_above_the_products_eV": {"covered": {"rev-vdW-DF2": 1.74, "r²SCAN+rVV10": 1.94, "optB88-vdW": 1.87, "RPBE": 1.88, "range": "0.20 eV, 11% of their mean size (0.20 eV without RPBE)"}, "clean": {"rev-vdW-DF2": 1.57, "r²SCAN+rVV10": 1.81, "optB88-vdW": 1.58, "RPBE": 1.7}}, "reaction_energy_eV": {"covered": {"rev-vdW-DF2": -0.79, "r²SCAN+rVV10": -0.81, "optB88-vdW": -1.03, "RPBE": -0.68, "range": "0.35 eV, 42% of their mean size (0.24 eV without RPBE)", "signs": "agree"}, "clean": {"rev-vdW-DF2": -1.48, "r²SCAN+rVV10": -1.73, "optB88-vdW": -1.43, "RPBE": -1.57}}, "rise_of_the_top_from_the_clean_face_eV": {"rev-vdW-DF2": 0.92, "r²SCAN+rVV10": 1.11, "optB88-vdW": 0.66, "RPBE": 1.3, "range": "0.64 eV, 64% of their mean size (0.45 eV without RPBE)", "signs": "agree"}, "rates": {"about": "By transition-state theory, at kT/h over the highest in free energy of the top and the two sides, with no tunnelling, diffusion or count of equivalent paths. Where two fragments meet, a constant is per site, and is to be multiplied by both coverages. The adsorbate's atoms vibrate harmonically on a rigid slab, with imaginary modes and those under 50 cm⁻¹ raised to that, which understates the entropy of what is loosely bound. They leave out the layer's own vibrations and the entropy of its arrangements.", "°C": [200, 300, 400], "forward": {"rev-vdW-DF2_zero_point_change_to_the_top_eV": -0.05, "rev-vdW-DF2_prefactor_over_the_top_at_300_°C_per_s": "2.3e+12", "log10_rate_constant_per_s": {"rev-vdW-DF2": [2.7, 4.4, 5.6], "r²SCAN+rVV10": [0.9, 2.9, 4.4], "optB88-vdW": [3.9, 5.4, 6.5], "RPBE": [0.1, 2.3, 3.8], "range": [3.8, 3.1, 2.7], "range_without_RPBE": [3.0, 2.5, 2.1]}}, "backward": {"rev-vdW-DF2_zero_point_change_to_the_top_eV": -0.05, "rev-vdW-DF2_prefactor_over_the_top_at_300_°C_per_s": "7.3e+12", "log10_rate_constant_per_s": {"rev-vdW-DF2": [-5.2, -2.0, 0.2], "r²SCAN+rVV10": [-7.3, -3.7, -1.2], "optB88-vdW": [-6.6, -3.2, -0.8], "RPBE": [-6.6, -3.2, -0.8], "range": [2.1, 1.7, 1.4], "range_without_RPBE": [2.1, 1.7, 1.4]}}, "from_the_gas": {"about": "Of an ideal gas that is trapped at every collision, and then either leaves or takes this step, on 15 sites a nm². It assumes a free way to where the path begins, which may be a ready hole in the layer, so the real chance may be orders of magnitude lower.", "collisions_per_site_and_s_at_10_Pa": [4800.0, 4400.0, 4000.0], "log10_chance_per_collision_if_the_way_in_is_free": {"rev-vdW-DF2": [-9.1, -8.2, -7.5], "r²SCAN+rVV10": [-10.3, -9.2, -8.3], "optB88-vdW": [-6.0, -5.6, -5.3], "RPBE": [-22.9, -19.5, -17.1], "range": [16.9, 13.9, 11.8], "range_without_RPBE": [4.3, 3.6, 3.0]}}}, "in_rev-vdW-DF2": {"apart": {"SiH2I2*": "it lies clear of the slab", "I*": "I to 1 Si", "SiH2I*": "Si to 1 Si"}, "along_the_path": {"before": {"eV_against_the_top_on_the_structures_mesh": -0.53, "parting_Si2–I5_Å": 2.46, "bonded": "it lies clear of the slab"}, "top": {"eV_against_the_top_on_the_structures_mesh": 0.0, "parting_Si2–I5_Å": 2.72, "bonded": "Si to 1 Pt; I to 1 Si"}, "after": {"eV_against_the_top_on_the_structures_mesh": -1.02, "parting_Si2–I5_Å": 3.63, "bonded": "Si to 1 Pt; I to 1 Si"}}, "at_the_top": {"bonds_to_the_slab_Å": {"Si2–Pt(s)": [2.97], "I5–Si(s)": [2.73]}, "own_bonds_Å": {"I1–Si2": 2.51, "Si2–H3": 1.49, "Si2–H4": 1.48, "Si2–I5": 2.72}, "bader_charge_e": 0.01, "bader_charges_e": {"I1": -0.47, "Si2": 1.99, "H3": -0.58, "H4": -0.59, "I5": -0.35}, "work_function_eV": {"the_layer_alone": 4.15, "with_it": 4.27}, "wavenumbers_cm-1": "212i 32 42 52 58 80 97 133 287 467 510 589 668 2082 2200", "to_the_nearest_spectators_Å": ["H4–H(l) 2.36", "I1–H(l) 2.95", "I1–H(l) 3.04"], "structure_Å": "I1 0.00 0.00 4.19; Si2 -0.70 0.79 1.92; H3 -1.92 0.02 1.56; H4 0.33 1.75 1.46; I5 -2.11 3.01 2.63; Pt(s) 0.26 -0.06 -0.76; Si(s) -2.25 3.26 -0.08; H(l) 1.44 3.68 2.25; H(l) 2.16 -0.58 2.27; H(l) 0.72 -2.36 2.42"}}, "notes": ["SiH2I2* is bound differently on the clean face (I to 1 Si), so the two faces' values are of unlike states.", "In RPBE the reactant lies above the free molecule at this structure, so barriers and rates from that state mean little there."], "run_times": ["a search for a fragment's layers with the learned potential PET-MAD (208 atoms): 12,442 s on 16 vCPUs (AMD EPYC).", "anneals by molecular dynamics, and relaxations with a learned potential, and not DFT (144 atoms): 141 s on one shared H100.", "relaxations with a learned potential, and not DFT (144 atoms): 2 s on one shared H100.", "rev-vdW-DF2 relaxation of a slab in our DFT code, 5 runs (144 atoms): 504 to 813 s each on 16 vCPUs (AMD EPYC).", "rev-vdW-DF2 single point on a slab in our DFT code, with a search for lower electronic states, 4 runs (144 to 149 atoms): 60 to 573 s each on 16 vCPUs (AMD EPYC).", "a search for a fragment's poses with the learned potential PET-MAD (101 atoms): 768 s on 16 vCPUs (AMD EPYC).", "a search for a step's saddles with the learned potential PET-MAD, 2 runs (101 to 149 atoms): 1,919 to 5,719 s each on 16 vCPUs (AMD EPYC).", "a search for a fragment's poses among spectators with the learned potential PET-MAD (149 atoms): 1,776 s on 16 vCPUs (AMD EPYC).", "rev-vdW-DF2 search for a saddle and its ends in our DFT code, with the learned potential PET-MAD choosing the steps (149 atoms): 2,172 s on 16 vCPUs (AMD EPYC).", "r²SCAN+rVV10 single point on a slab in our DFT code, with a search for lower electronic states, 2 runs (144 to 149 atoms): 220 to 285 s each on 16 vCPUs (AMD EPYC).", "optB88-vdW single point on a slab in our DFT code, with a search for lower electronic states, 2 runs (144 to 149 atoms): 42 to 73 s each on 16 vCPUs (AMD EPYC).", "RPBE single point on a slab in our DFT code, with a search for lower electronic states, 2 runs (144 to 149 atoms): 47 to 58 s each on 16 vCPUs (AMD EPYC).", "rev-vdW-DF2 force constants of an adsorbate by finite differences in our DFT code (149 atoms): 591 s on 16 vCPUs (AMD EPYC)."]}